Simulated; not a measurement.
{"formula": "Cr2O(PO4)", "space_group": "C2/c", "property": "Bader charges", "method": {"name": "r²SCAN+U (U = 1 eV on Cr), with Bader's analysis of the density", "program": "our DFT code", "known_error": "In our tests on over 100 crystals, our DFT code's and VASP's mean charges of an element differed by 0.01 e in the median, and by about 0.3 e at most, in perchlorates, where our DFT code's match a calculation with all the electrons."}, "notes": ["Sites are numbered by element in the order of the structure's list, and are given only where an element's atoms differ by 0.05 e or more.", "A Bader charge is not an oxidation state: in a salt it's usually smaller, and in an alloy it also counts how the atoms share the space.", "Our own script averages the atoms' charges, and gives any maximum of the density on a bond between two like atoms of a non-metal or metalloid to those atoms.", "The remaining notes are on the crystal's structure and ground state.", "In our tests on oxides, the gap in r²SCAN with a U missed measured ones by 0.5 eV on average, and was about as often too wide as too narrow.", "r²SCAN+U can choose the wrong magnetic order, or give one to a crystal that really has none."], "structure": {"cell": {"a": 7.382, "b": 8.049, "c": 6.98, "beta": 120.32}, "sites": [["Cr", "4a", 0, 0, 0], ["Cr", "4c", 0.25, 0.25, 0], ["P", "4e", 0, 0.4021, 0.25], ["O", "4e", 0, 0.8639, 0.25], ["O", "8f", 0.0472, 0.2906, 0.1046], ["O", "8f", 0.1902, 0.4807, 0.8785]], "relaxed_in": "r²SCAN+U (U = 1 eV on Cr)", "starting_structure": "a calculated one from the Materials Project"}, "values": {"mean_charges_e": {"Cr": 1.72, "P": 3.9, "O": -1.47}, "charges_of_unlike_sites_e": {"Cr1": 1.52, "Cr2": 1.92, "O1": -1.27, "O2": -1.53, "O3": -1.51}, "mean_basin_volumes_Å3": {"Cr": 9.3, "P": 2.8, "O": 13.6}}, "ground_state": {"method": "r²SCAN+U", "program": "our DFT code", "energy_above_hull_meV_per_atom": 40, "magnetic_order": "antiferromagnetic"}, "run_times": {"this_property": ["Our DFT code, r²SCAN+U single point with Bader charges (16 atoms, 200 k-points, spin-polarised): 34 s on 16 vCPUs (AMD EPYC)."]}}